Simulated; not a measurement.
{"material": "amorphous Co₆₄B₂₇Mo₉", "nominal_atomic_percent": {"B": 27.0, "Co": 64.0, "Mo": 9.0}, "how_its_cells_were_made": "The learned potential PET-OMat-S 1.0 cooled 4 melts of about 100 atoms (starting temperature 2900 to 3400 K) at 79 to 93 K/ps, with its pressure corrected to DFT's, to 45% of their starting temperature, and then to 300 K in a few ps. VASP, in r²SCAN at one k-point, with collinear spin from a ferromagnetic start, then relaxed each glass's atoms and volume at 0 K. So fast a quench leaves more disorder than a real glass has, and the composition may really crystallise or unmix.", "cell": "Number 4 of 4. One cell's values scatter about the glass's.", "atoms_in_the_cell": {"B": 27, "Co": 65, "Mo": 9}, "structure": {"method": "A learned potential's quench, relaxed in r²SCAN by VASP.", "cubic_cell_side_angstrom": 9.96, "positions_angstrom": {"B": [[3.74, 0.39, 4.77], [0.25, 6.83, 5.28], [0.34, 1.59, 1.08], [5.6, 6.12, 9.0], [5.7, 8.61, 1.06], [4.23, 9.39, 2.04], [6.54, 2.59, 1.49], [7.19, 6.69, 2.8], [2.47, 9.22, 1.49], [3.91, 3.06, 6.89], [1.08, 5.33, 5.94], [5.51, 2.52, 6.28], [7.05, 4.82, 4.15], [7.74, 1.03, 5.29], [0.19, 4.33, 1.74], [9.86, 7.25, 0.55], [9.06, 1.58, 9.82], [3.83, 1.1, 8.9], [2.64, 3.25, 3.7], [1.91, 5.04, 9.26], [8.66, 5.37, 7.94], [4.01, 7.21, 3.97], [4.37, 5.2, 1.77], [2.1, 7.87, 7.45], [7.19, 9.62, 0.22], [9.4, 8.97, 2.62], [2.31, 6.96, 3.34]], "Co": [[0.43, 6.57, 7.35], [2.65, 5.86, 7.58], [3.01, 3.33, 8.82], [5.49, 5.82, 3.39], [7.04, 1.75, 9.78], [5.74, 0.18, 8.74], [6.71, 6.43, 7.25], [9.91, 5.46, 9.53], [6.78, 6.94, 4.94], [9.44, 0.32, 6.17], [5.6, 8.18, 3.0], [7.35, 2.02, 3.19], [4.53, 6.34, 5.75], [3.1, 3.6, 1.43], [2.27, 7.06, 5.4], [6.01, 0.47, 1.92], [7.49, 5.5, 9.66], [4.3, 0.67, 6.83], [3.84, 2.35, 5.03], [8.37, 0.18, 8.5], [0.81, 3.28, 5.1], [1.77, 7.34, 9.45], [1.71, 5.6, 1.31], [8.71, 7.9, 6.08], [5.83, 6.51, 1.13], [9.18, 2.56, 6.57], [1.02, 7.8, 2.11], [0.56, 8.87, 4.49], [5.19, 2.45, 8.3], [1.0, 0.31, 2.49], [2.43, 9.74, 8.39], [8.5, 0.59, 1.66], [2.32, 9.43, 6.06], [8.74, 3.35, 8.74], [0.95, 3.32, 0.14], [7.84, 8.1, 1.44], [9.42, 1.41, 4.06], [8.84, 3.85, 3.51], [3.31, 5.22, 3.54], [7.05, 1.57, 7.14], [1.75, 1.17, 4.54], [7.04, 4.59, 2.05], [4.69, 4.84, 7.67], [4.63, 1.82, 0.66], [6.96, 4.03, 7.51], [9.0, 5.89, 1.77], [0.41, 8.94, 7.66], [4.74, 8.69, 5.25], [5.78, 1.01, 4.79], [2.88, 8.92, 3.58], [3.72, 5.81, 9.8], [2.33, 1.24, 0.49], [0.88, 4.06, 7.61], [3.42, 1.27, 2.76], [7.32, 3.04, 5.23], [0.61, 1.53, 8.43], [6.3, 7.94, 9.25], [8.96, 7.19, 3.69], [2.85, 4.4, 5.74], [3.59, 7.32, 1.79], [2.1, 1.94, 6.8], [3.96, 9.18, 0.05], [5.42, 4.35, 5.37], [1.06, 2.76, 2.58], [8.68, 3.09, 1.21]], "Mo": [[8.6, 7.62, 8.7], [8.69, 5.23, 5.73], [6.68, 9.12, 6.68], [7.58, 9.24, 3.96], [5.04, 3.26, 3.03], [0.84, 5.35, 3.71], [5.5, 4.03, 0.09], [4.35, 7.86, 7.69], [0.32, 9.45, 0.16]]}}, "density": {"method": "The volume that VASP's r²SCAN gave after the learned potential's quench.", "known_error": "Against 31 measured amorphous metals it was 3% high on average, and its root-mean-square error in a change was 9%.", "g_per_cm3": 8.38}}